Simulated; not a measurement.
{"material": "amorphous SiO₂/largely crystalline HfO₂ with an oxide layer of 75% Ta and 25% B", "family": "dipole layers between amorphous silica and largely crystalline hafnia", "design": {"dopant": "Ta", "codopant": "B", "share": 25}, "added_cations_1e14_per_cm2": {"B": 1.81, "Ta": 5.44}, "method": "Learned potentials made this structure. NEP89 quenched the two films, and PET-MAD relaxed them, and then, with every mass set to 25 u, melted the middle of the stack at 5000 K, held it at 3200 K for 4.5 ps, cooled it to 1400 K in 9 ps and then to 100 K, and relaxed it. r²SCAN at 500 eV (PAW, Γ point, dipole correction) then relaxed it for up to 12 steps, towards 0.12 eV/Å. Atoms tagged 0 stayed where the potentials put them, and those tagged 2 moved as one body. The undoped stacks' and crystalline oxides' values were calculated beforehand in the DFT code, with the same PAW files. A threshold shift is the vacuum step of a blank, which is the same stack with a layer of HfO₂, less this stack's.", "check_against_measurements": "This method missed its check: for six elements, differences between mean shifts were 0.32 V off, where 0.25 was allowed and predicting no change gives 0.44. That supports a large change's direction, and not its size. The other quantities are unchecked.", "limits": "There is no silicon channel, gate metal or fixed charge, and the layer was put at the interface by hand. The potentials have no explicit long-range electrostatics. PET-MAD's energies favour large dipoles more than r²SCAN's do, so it probably exaggerates differences between layers. The slab's free faces can set its gap. The melt's height is fixed by an assumed volume for each oxide, which the added thickness mostly repeats.", "note": "This is one small glass. Its step scatters from glass to glass by 0.6 to 1.2 V, depending on the layer, so only the mean of many is a prediction. A state's shares are as the DFT code divides it among the atoms, and another division would give other shares.", "zero_of_the_shifts": "The blank only adds HfO₂ to HfO₂, which should shift nothing, yet its vacuum step lies 0.26 ± 0.05 V from that of the stack with no layer, for an unknown cause. So the zero of these shifts is unsure by about that much, and those from the blank were mostly more negative than the measured ones. This layer's mean shift is negative from the blank and positive from the stack with no layer, so the calculation doesn't show which way it moves a threshold.", "threshold_shift_of_all_cells_V": {"mean": -0.189, "standard_error": 0.071, "cells": 127, "mean_from_the_stack_with_no_layer": 0.075}, "r2SCAN": {"vacuum_step_hafnia_less_silica_eV": -1.755, "slab_gap_eV": 4.186, "highest_filled_state_shares": {"O": 0.95, "Si": 0.0, "Hf": 0.05, "B": 0.0, "Ta": 0.0}, "lowest_empty_state_shares": {"O": 0.34, "Si": 0.0, "Hf": 0.15, "B": 0.0, "Ta": 0.51}, "threshold_shift_V": 0.465, "largest_force_left_eV_per_angstrom": 0.093, "dopants": {"B": {"effective_coordination_number": 2.99, "oxygen_bond_angstrom": 1.378, "share_of_its_oxygens_on_Si": 0.0, "share_of_its_oxygens_on_Hf": 0.83}, "Ta": {"effective_coordination_number": 4.81, "oxygen_bond_angstrom": 1.913, "share_of_its_oxygens_on_Si": 0.19, "share_of_its_oxygens_on_Hf": 0.65}}, "Si_O_Si_bridges": 44, "oxygens_on_one_Si": 8, "O_O_bonds": 0}, "structure_from_the_learned_potentials": {"cell_angstrom": [10.5, 10.5, 30.0], "elements": "O Si O Si O O O Si Si Si Si O O O O O O O Si O O O O O O O O Si Si O O O Si Si Si Si O O O O O Si O Si Si O O Si O O O Si Si Si O O Si O O O O O O O O O O Si Si O O Si O O O Hf Hf O O O O Hf Hf O O Hf O O O Hf Hf O Hf O O O O O O Hf Hf Hf O Hf Hf O O O O O O O O O Hf Hf Hf O O O O Hf Hf O O O Hf O O Hf O Hf Hf O Hf O O O O Hf O O O O O B O O O Ta O O O O O O Ta B Ta O O O Ta Ta O O O O Ta O", "tags": "00011100100010000111001100100010110000110000111000011111110011111011111012211122112222122111112111222211121111111112222122222211112121212212222211111111111111111111111111", "positions_angstrom": [[5.39, 8.342, 6.018], [2.246, 3.444, 6.102], [2.34, 6.485, 8.086], [2.216, 7.984, 13.398], [9.087, 5.214, 10.89], [4.549, 10.13, 12.949], [1.194, 2.421, 5.385], [0.856, 8.887, 6.601], [7.758, 4.455, 10.333], [4.861, 2.137, 6.717], [2.404, 6.354, 6.457], [0.125, 1.775, 7.71], [9.836, 9.358, 10.542], [1.341, 10.381, 6.163], [5.27, 7.155, 8.334], [6.27, 3.005, 6.729], [5.158, 4.375, 8.577], [3.292, 3.788, 10.042], [1.332, 1.672, 11.526], [6.26, 8.242, 12.732], [3.773, 2.955, 5.81], [7.704, 4.504, 8.613], [0.373, 9.618, 18.889], [3.941, 4.935, 12.267], [3.962, 6.274, 6.089], [1.108, 8.76, 8.198], [1.96, 8.388, 10.385], [6.443, 4.4, 7.582], [5.823, 9.786, 6.632], [7.312, 9.922, 6.043], [7.501, 0.282, 10.373], [1.628, 7.661, 5.862], [5.522, 4.954, 12.687], [6.944, 1.668, 10.964], [0.986, 2.712, 8.69], [5.941, 8.342, 9.19], [6.418, 5.698, 6.59], [5.719, 9.681, 8.261], [1.407, 0.072, 11.781], [0.815, 8.204, 12.611], [4.353, 1.982, 8.268], [0.433, 1.247, 6.206], [5.031, 0.62, 6.159], [8.786, 10.09, 6.596], [0.802, 9.161, 11.267], [5.051, 8.664, 10.508], [3.538, 7.841, 12.464], [1.553, 7.498, 9.1], [9.752, 8.802, 6.333], [9.444, 0.815, 5.744], [1.853, 4.984, 5.767], [2.78, 4.095, 11.538], [0.125, 5.142, 10.364], [4.872, 8.724, 12.111], [0.002, 2.295, 12.195], [9.377, 7.607, 18.644], [4.004, 9.944, 14.47], [5.508, 2.284, 10.474], [0.121, 3.906, 9.337], [8.699, 10.322, 8.211], [7.544, 8.303, 9.53], [6.496, 5.0, 11.306], [5.766, 3.561, 13.493], [0.345, 6.565, 9.641], [1.446, 1.771, 9.908], [2.088, 3.343, 7.701], [1.362, 4.923, 11.434], [8.46, 9.676, 9.682], [4.582, 3.096, 9.399], [7.97, 2.88, 10.659], [6.897, 1.342, 12.545], [5.295, 6.881, 6.732], [2.139, 0.428, 17.363], [7.785, 0.508, 24.611], [7.457, 9.258, 22.798], [5.291, 5.742, 20.498], [7.373, 0.496, 19.302], [7.979, 9.116, 20.007], [10.226, 0.513, 24.56], [4.928, 9.264, 22.602], [3.259, 1.782, 19.585], [7.52, 4.011, 18.52], [1.094, 4.008, 23.087], [2.534, 4.007, 24.613], [4.975, 7.513, 24.56], [8.931, 5.758, 24.186], [8.378, 6.625, 14.176], [7.785, 4.008, 24.615], [2.208, 2.258, 22.799], [10.137, 2.523, 20.531], [3.339, 7.336, 15.988], [5.717, 6.052, 13.858], [7.187, 7.85, 18.305], [5.756, 0.454, 20.689], [2.535, 0.507, 24.613], [6.671, 1.582, 15.637], [3.718, 5.625, 16.851], [0.905, 0.694, 20.947], [7.457, 2.26, 22.799], [3.679, 5.758, 24.188], [3.68, 9.257, 24.186], [6.344, 4.01, 23.088], [6.139, 7.504, 21.034], [2.05, 5.639, 20.252], [9.924, 8.82, 20.414], [2.207, 9.258, 22.798], [0.268, 2.144, 16.385], [2.922, 9.585, 19.914], [10.161, 6.776, 16.27], [3.786, 4.35, 20.314], [0.424, 1.969, 18.719], [6.252, 3.988, 20.969], [1.04, 4.029, 20.98], [3.645, 6.984, 20.362], [4.892, 2.486, 20.446], [1.094, 0.508, 23.087], [8.931, 2.259, 24.188], [10.226, 4.013, 24.557], [10.18, 2.265, 22.602], [2.836, 3.431, 16.845], [7.786, 7.508, 24.612], [1.095, 7.508, 23.085], [8.93, 9.258, 24.187], [2.535, 7.507, 24.611], [10.179, 9.267, 22.601], [10.178, 5.767, 22.601], [4.668, 8.88, 20.473], [7.464, 9.823, 17.62], [8.781, 1.648, 17.66], [8.237, 0.187, 15.954], [2.207, 5.757, 22.798], [10.358, 2.649, 14.131], [6.344, 7.508, 23.087], [8.752, 1.087, 20.482], [6.344, 0.508, 23.086], [7.524, 9.33, 14.767], [7.458, 5.757, 22.8], [10.226, 7.513, 24.557], [0.818, 7.351, 20.842], [3.68, 2.257, 24.189], [4.93, 2.264, 22.604], [4.975, 4.012, 24.559], [4.976, 0.51, 24.559], [4.928, 5.767, 22.603], [8.35, 4.573, 16.805], [10.131, 1.928, 17.57], [1.948, 5.128, 18.351], [6.616, 5.788, 18.891], [2.003, 8.051, 17.208], [2.386, 1.766, 16.081], [1.651, 1.798, 14.406], [0.27, 4.539, 14.782], [4.778, 8.635, 15.209], [6.873, 7.256, 16.429], [8.907, 1.319, 14.384], [2.256, 6.771, 14.471], [7.137, 2.408, 14.071], [2.816, 4.734, 17.366], [9.235, 5.398, 15.344], [3.916, 0.792, 15.36], [2.49, 9.278, 14.418], [10.003, 9.641, 16.241], [1.935, 0.496, 19.299], [6.788, 7.618, 14.507], [8.451, 3.807, 14.185], [8.971, 3.901, 19.718], [5.407, 8.61, 18.705], [2.542, 2.604, 12.134], [0.132, 8.304, 17.307], [6.302, 2.371, 18.907]]}, "structure_after_r2SCAN": {"cell_angstrom": [10.5, 10.5, 30.0], "elements": "O Si O Si O O O Si Si Si Si O O O O O O O Si O O O O O O O O Si Si O O O Si Si Si Si O O O O O Si O Si Si O O Si O O O Si Si Si O O Si O O O O O O O O O O Si Si O O Si O O O Hf Hf O O O O Hf Hf O O Hf O O O Hf Hf O Hf O O O O O O Hf Hf Hf O Hf Hf O O O O O O O O O Hf Hf Hf O O O O Hf Hf O O O Hf O O Hf O Hf Hf O Hf O O O O Hf O O O O O B O O O Ta O O O O O O Ta B Ta O O O Ta Ta O O O O Ta O", "tags": "00011100100010000111001100100010110000110000111000011111110011111011111012211122112222122111112111222211121111111112222122222211112121212212222211111111111111111111111111", "positions_angstrom": [[5.39, 8.342, 6.018], [2.246, 3.444, 6.102], [2.34, 6.485, 8.086], [2.231, 7.757, 13.298], [9.082, 5.181, 10.895], [4.691, 9.836, 13.036], [1.194, 2.421, 5.385], [0.856, 8.887, 6.601], [7.758, 4.404, 10.351], [4.861, 2.137, 6.717], [2.404, 6.354, 6.457], [0.125, 1.775, 7.71], [9.855, 9.318, 10.52], [1.341, 10.381, 6.163], [5.27, 7.155, 8.334], [6.27, 3.005, 6.729], [5.158, 4.375, 8.577], [3.289, 3.736, 10.056], [1.318, 1.593, 11.513], [6.292, 7.84, 12.681], [3.773, 2.955, 5.81], [7.704, 4.504, 8.613], [0.5, 9.11, 18.869], [3.954, 4.749, 12.328], [3.962, 6.274, 6.089], [1.108, 8.76, 8.198], [2.007, 8.379, 10.366], [6.443, 4.4, 7.582], [5.823, 9.786, 6.632], [7.312, 9.922, 6.043], [7.511, 0.234, 10.341], [1.628, 7.661, 5.862], [5.519, 4.75, 12.768], [6.954, 1.615, 10.93], [0.986, 2.712, 8.69], [5.941, 8.342, 9.19], [6.418, 5.698, 6.59], [5.719, 9.681, 8.261], [1.439, 0.002, 11.766], [0.832, 8.109, 12.557], [4.353, 1.982, 8.268], [0.433, 1.247, 6.206], [5.031, 0.62, 6.159], [8.786, 10.09, 6.596], [0.821, 9.107, 11.246], [5.097, 8.64, 10.528], [3.564, 7.635, 12.375], [1.553, 7.498, 9.1], [9.752, 8.802, 6.333], [9.444, 0.815, 5.744], [1.853, 4.984, 5.767], [2.76, 4.015, 11.552], [0.124, 5.131, 10.375], [4.942, 8.481, 12.119], [-0.018, 2.146, 12.225], [9.529, 7.131, 18.587], [4.101, 9.592, 14.526], [5.523, 2.259, 10.465], [0.121, 3.906, 9.337], [8.699, 10.322, 8.211], [7.553, 8.273, 9.495], [6.505, 4.874, 11.396], [5.828, 3.364, 13.57], [0.357, 6.563, 9.672], [1.423, 1.749, 9.904], [2.088, 3.343, 7.701], [1.362, 4.878, 11.442], [8.477, 9.634, 9.662], [4.593, 3.085, 9.4], [7.99, 2.821, 10.636], [6.883, 1.202, 12.494], [5.295, 6.881, 6.732], [2.192, -0.022, 17.336], [7.881, -0.063, 24.61], [7.553, 8.687, 22.796], [5.414, 5.182, 20.484], [7.44, -0.079, 19.337], [8.097, 8.542, 20.009], [10.322, -0.058, 24.559], [5.024, 8.694, 22.6], [3.356, 1.277, 19.564], [7.649, 3.412, 18.494], [1.19, 3.437, 23.085], [2.63, 3.436, 24.611], [5.071, 6.942, 24.558], [9.027, 5.187, 24.185], [8.373, 6.207, 14.083], [7.881, 3.437, 24.614], [2.304, 1.687, 22.797], [10.217, 1.978, 20.537], [3.391, 6.871, 15.769], [5.578, 5.82, 14.003], [7.355, 7.298, 18.298], [5.86, -0.104, 20.73], [2.631, -0.064, 24.611], [6.711, 1.248, 15.657], [3.696, 5.192, 16.712], [1.024, 0.131, 20.937], [7.553, 1.688, 22.798], [3.775, 5.186, 24.186], [3.776, 8.686, 24.185], [6.44, 3.439, 23.086], [6.246, 6.93, 21.038], [2.161, 5.088, 20.262], [10.05, 8.284, 20.385], [2.303, 8.687, 22.797], [0.314, 1.726, 16.399], [3.062, 9.065, 19.833], [10.147, 6.492, 16.148], [3.889, 3.809, 20.297], [0.486, 1.444, 18.725], [6.346, 3.428, 20.975], [1.142, 3.463, 20.976], [3.762, 6.441, 20.348], [4.991, 1.932, 20.447], [1.19, -0.063, 23.086], [9.027, 1.688, 24.187], [10.322, 3.442, 24.555], [10.276, 1.694, 22.601], [2.867, 2.992, 16.858], [7.882, 6.937, 24.61], [1.191, 6.937, 23.083], [9.026, 8.687, 24.186], [2.631, 6.936, 24.609], [10.275, 8.696, 22.599], [10.274, 5.196, 22.6], [4.766, 8.309, 20.472], [7.616, 9.345, 17.614], [8.814, 1.312, 17.673], [8.262, -0.178, 15.952], [2.303, 5.186, 22.796], [10.391, 2.299, 14.186], [6.44, 6.937, 23.085], [8.867, 0.505, 20.465], [6.44, -0.063, 23.084], [7.53, 9.013, 14.733], [7.554, 5.186, 22.799], [10.322, 6.942, 24.556], [0.929, 6.804, 20.844], [3.776, 1.686, 24.187], [5.026, 1.693, 22.602], [5.071, 3.441, 24.558], [5.072, -0.061, 24.557], [5.024, 5.196, 22.601], [8.474, 4.157, 16.836], [10.188, 1.501, 17.585], [2.033, 4.7, 18.347], [6.735, 5.225, 18.863], [2.075, 7.605, 17.01], [2.418, 1.35, 16.074], [1.686, 1.415, 14.392], [0.31, 4.176, 14.868], [4.845, 8.273, 15.239], [7.053, 6.831, 16.384], [8.911, 0.981, 14.374], [2.218, 6.46, 14.27], [7.156, 2.116, 14.094], [2.849, 4.311, 17.316], [9.25, 5.035, 15.35], [3.992, 0.436, 15.408], [2.578, 8.958, 14.4], [10.078, 9.329, 16.219], [2.047, -0.02, 19.275], [6.871, 7.265, 14.479], [8.491, 3.476, 14.191], [9.042, 3.362, 19.762], [5.612, 8.122, 18.746], [2.502, 2.53, 12.149], [0.23, 7.945, 17.22], [6.385, 1.8, 18.923]]}, "run_times": ["melt and quench of 2 cells with the learned potential PET-MAD, 64 runs (170 atoms): 2,229 to 7,857 s each on 4 vCPUs (AMD EPYC, Intel Xeon).", "r²SCAN relaxation, 128 runs (170 atoms): 117 to 1,176 s each on 16 vCPUs (AMD EPYC, Intel Xeon).", "HSE06 single point, 4 runs (170 atoms): 427 to 1,407 s each on 16 vCPUs (AMD EPYC, Intel Xeon)."]}